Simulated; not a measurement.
{"formula": "TbCuB5O10", "space_group": "Ibam", "property": "lattice thermal conductivity", "of": {"temperature_K": 300}, "method": {"name": "the phonons' Boltzmann equation with three-phonon, four-phonon and isotope scattering but none by spins, and wave-like tunnelling between branches, on forces from r²SCAN", "program": "Our DFT code, phono3py 4.13 and FourPhonon 1.3, with our own scripts for the force constants", "known_error": "In our test of r²SCAN near 300 K on 44 crystals that are bonded in three dimensions, it lay typically 13% above single crystals' measured values and 50% above polycrystals', and one in ten was off by a factor of 2. None of those was a metal or a magnet, or held hydrogen."}, "notes": ["The conductivity is a mean over directions, for the perfect lattice as it is at 0 K, whether or not that survives to this temperature.", "The force constants were fitted to the forces in 44 randomly displaced supercells, with Born charges found by perturbation theory in our DFT code with PBEsol+U, on the crystal as relaxed in that, with a U of 7 eV on Cu.", "The forces are those of the ferromagnetic state that was calculated, at 0 K. Heat that the spins carry is left out, and so is their scattering of phonons. That scattering would lower the lattice's part, above all where the spins are disordered. In our test at 300 K, MnF₂, MnO and MnTe, and NiO and Fe₂O₃ with a U, came out at 0.7 to 1.4 times their measured conductivities, but Cr₂O₃ at 3.4 times.", "The strongest bonds set the cubic forces' share, which says little of a loosely held atom.", "The carriers' medians are weighted by the heat that each mode carries, and that of the free path needn't be the product of the other two. These medians follow whichever modes still carry the heat, so more scattering can raise them.", "The carriers' speed along a direction is only its part that way, and the figures that name no direction are of the mean.", "Branches are counted from the lowest at each wavevector.", "The phonons' mesh has 150 wavevectors, and a listed mode's share of the heat is that of all its equivalent wavevectors together. The modes nearest Γ also stand for the longer waves that the mesh misses, so their shares, and those of the lowest frequencies, depend on the mesh.", "Tunnelling between branches is in the conductivity, and is left out of the shares of the heat and of the medians.", "The 4f levels of Tb, which scatter phonons and hold heat in a real crystal, are left out.", "An element's sites are numbered in the order in which the structure lists them.", "The heat capacity and the diffusivity too are the vibrations' alone.", "Wavevectors q are in the reciprocal axes of the conventional cell.", "Our tests of these vibrations against measurement had no crystal with a partly filled 4f shell in the core.", "The remaining notes are on the crystal's structure and ground state.", "A measured crystal that otherwise matches it is reported with a distortion to a lower symmetry, which the calculated one lacks.", "Tb is calculated as trivalent, with its 4f electrons held in the core, so their moment and levels are left out. Its PAW file is pslibrary's, regenerated with an added f projector that was set by agreement with VASP.", "Tb's filled 4f level can really lie above the anions' bands, and narrow the gap greatly.", "r²SCAN can choose the wrong magnetic order, or give one to a crystal that really has none."], "caution": "The crystal's structure or ground state is in some doubt; see the notes after the results.", "structure": {"cell": {"a": 6.261, "b": 8.465, "c": 12.713}, "sites": [["Tb", "4a", 0, 0, 0.25], ["Cu", "4c", 0, 0, 0], ["B", "4b", 0.5, 0, 0.25], ["B", "16k", 0.1158, 0.3105, 0.0979], ["O", "8j", 0.1497, 0.3787, 0], ["O", "16k", 0.0606, 0.1582, 0.1093], ["O", "16k", 0.1483, 0.4057, 0.1856]], "relaxed_in": "r²SCAN", "starting_structure": "a measured one from the Crystallography Open Database"}, "values": {"conductivity_W_per_m_K": 5.1, "conductivity_by_axis_W_per_m_K": {"a": 2.8, "b": 4.7, "c": 7.9}, "isotopically_pure_conductivity_W_per_m_K": 5.2, "conductivity_in_100_nm_grains_W_per_m_K": 4.1, "conductivity_by_axis_within_one_100_nm_grain_W_per_m_K": {"a": 2.1, "b": 3.8, "c": 6.5}, "frequency_below_which_heat_is_carried_in_100_nm_grains_cm-1": {"50%": 101, "90%": 487}, "percent_of_heat_by_the_lowest_three_branches_in_100_nm_grains": 42, "lattice_thermal_diffusivity_mm2_per_s": 2.2, "isochoric_heat_capacity_MJ_per_m3_K": 2.38, "heat_carriers": {"median_free_path_nm": 16, "median_speed_km_per_s": 3.0, "median_lifetime_ps": 5.2, "percent_of_heat_capacity_that_carries_half_the_heat": 1.3}, "heat_carriers_along_the_best_direction": {"median_speed_km_per_s": 2.9, "median_lifetime_ps": 4.6, "percent_of_heat_capacity_that_carries_half_the_heat": 1.2}, "heat_carriers_along_the_worst_direction": {"median_speed_km_per_s": 2.3, "median_lifetime_ps": 8.5, "percent_of_heat_capacity_that_carries_half_the_heat": 0.39}, "frequency_below_which_heat_is_carried_cm-1": {"50%": 87, "90%": 399}, "percent_of_heat_by_frequency_cm-1": {"0 to 100": 60, "100 to 200": 14, "200 to 300": 11, "300 to 400": 5, "400 to 500": 2, "500 to 600": 2, "600 to 700": 3, "over 700": 3}, "percent_of_heat_by_branch": {"1": 18, "2": 20, "3": 12, "4": 10, "5": 3, "6": 1, "7 to 102": 38}, "modes_that_carry_the_most_heat": [{"branch": 4, "at": "q = (0, 0, 1/3)", "equivalent_wavevectors": 2, "frequency_cm-1": 87, "speed_km_per_s": 8.7, "lifetime_ps": 12, "percent_of_heat": 5.7}, {"branch": 2, "at": "q = (1/5, 1/5, 0)", "equivalent_wavevectors": 4, "frequency_cm-1": 54, "speed_km_per_s": 4.6, "lifetime_ps": 12, "percent_of_heat": 3.1}, {"branch": 4, "at": "q = (1/5, 0, 1/3)", "equivalent_wavevectors": 4, "frequency_cm-1": 92, "speed_km_per_s": 7.0, "lifetime_ps": 4.8, "percent_of_heat": 2.9}, {"branch": 2, "at": "q = (0, 1/5, 0)", "equivalent_wavevectors": 2, "frequency_cm-1": 45, "speed_km_per_s": 5.5, "lifetime_ps": 17, "percent_of_heat": 2.9}, {"branch": 1, "at": "q = (0, 0, 1/3)", "equivalent_wavevectors": 2, "frequency_cm-1": 24, "speed_km_per_s": 2.9, "lifetime_ps": 52, "percent_of_heat": 2.7}, {"branch": 3, "at": "q = (0, 1/5, 0)", "equivalent_wavevectors": 2, "frequency_cm-1": 62, "speed_km_per_s": 6.9, "lifetime_ps": 9.4, "percent_of_heat": 2.4}, {"branch": 2, "at": "q = (1/5, 1/5, 1/3)", "equivalent_wavevectors": 8, "frequency_cm-1": 62, "speed_km_per_s": 3.5, "lifetime_ps": 9.2, "percent_of_heat": 2.4}, {"branch": 3, "at": "q = (1/5, 1/5, 0)", "equivalent_wavevectors": 4, "frequency_cm-1": 74, "speed_km_per_s": 5.2, "lifetime_ps": 6.8, "percent_of_heat": 2.4}], "heat_capacity_weighted_anharmonic_linewidth_percent_of_frequency": 1.8, "cubic_forces_at_classical_thermal_displacements_percent_of_harmonic": 13, "four_phonon_percent_of_heat_carrying_phonons_scattering": 14, "tunnelling_percent_of_conductivity": 13}, "ground_state": {"method": "r²SCAN", "program": "our DFT code", "energy_above_hull_meV_per_atom": 29, "magnetic_order_without_4f_moments": "ferromagnetic", "kind_of_order_is_decided_in_this_method": false}, "notes_on_the_results": {"notes": ["The conductivity would be 16% higher without four-phonon scattering, and unchanged in the relaxation-time approximation.", "Our own correction for the longest sound waves, which phono3py's mesh samples poorly, gives 14% of the conductivity.", "The grains' walls are taken to scatter every phonon. The conductivity in grains includes 0.69 W/(m K) of tunnelling, which was calculated again with the walls' scattering added to the modes' widths. The values by axis within one grain include tunnelling.", "Tunnelling isn't calculated again for the mean values without four-phonon scattering and with one isotope of each element, but is held at 0.69 W/(m K).", "By the fitted force constants, the lowest optical mode at Γ is 77 cm⁻¹, moving the atoms mostly along a, with 79% of its kinetic energy on Tb and 18% on O (11% on O3); and the lowest mode of the waves that double the cell, at the zone-boundary point q = (0, 0, 1), is 53 cm⁻¹, moving the atoms mostly along a, with 44% of its kinetic energy on O (18% on O2 and 14% on O1), 41% on Tb and 12% on Cu. A mode can be low because its atoms are heavy, so these shares needn't show which atom is held most loosely.", "A separate calculation of its harmonic spectrum, by frozen waves, found no imaginary mode at its own wavevectors.", "The remaining notes are on the crystal's structure and ground state.", "The crystal's relaxation began in space group Iba2 with 34 atoms in the primitive cell, and ended within 0.03 Å of the higher symmetry of space group Ibam.", "The magnetic order is undecided, since the lowest states are too close to rank with confidence.", "Without a U, the gap in r²SCAN of a compound with moments on an open d shell can be several times too narrow."]}, "run_times": {"this_property": ["Drawing of randomly displaced supercells: 3 s on 4 vCPUs (AMD EPYC).", "Our DFT code, r²SCAN single point, 48 runs (spin-polarised): from 19 s (102 atoms, 4 k-points) to 2.1 min (170 atoms, 12 k-points) on 16 vCPUs, summing to 36 min.", "Our DFT code, PBEsol+U single point, 2 runs (34 atoms, 32 k-points, spin-polarised): 56 to 64 s each on 4 vCPUs (AMD EPYC).", "Our DFT code, PBEsol+U single point (34 atoms, 135 k-points, spin-polarised): 27 s on 16 vCPUs (AMD EPYC).", "Our DFT code, PBEsol+U search for the lowest filling of the orbitals (34 atoms, 16 k-points, spin-polarised, light settings): 64 s on 4 vCPUs (AMD EPYC).", "Our DFT code, PBEsol+U relaxation (34 atoms, 32 k-points, spin-polarised, 10 steps): 2.2 min on 16 vCPUs (AMD EPYC).", "Our DFT code, PBEsol+U single point with band energies, 2 runs (34 atoms, 135 k-points, spin-polarised): 30 s (bands at 18 k-points) and 41 s (bands at 48 k-points) on 16 vCPUs (AMD EPYC).", "Our DFT code, PBEsol+U DFPT permittivity and Born charges with their ground state (34 atoms, 72 k-points, 192-point k-mesh for the field's response in a reduced basis, spin-polarised): 10 min on 16 vCPUs (AMD EPYC).", "phono3py and FourPhonon, phonon Boltzmann transport with three-phonon scattering and randomly sampled four-phonon processes, after a fit of force constants to given forces (34 atoms, 150 three-phonon q-points): 5.1 min on 16 vCPUs (Intel Xeon).", "Together these used 15 vCPU-hours."]}}